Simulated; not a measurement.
{"property": "core-level binding energies and their shifts (XPS)", "surface": "Mo(110), with half a layer of O in threefold hollows (2×1)", "species": "NO (nitric oxide), adsorbed whole. Its N is bonded to 3 Mo of the surface; its O is bonded to 1 Mo of the surface. Within the slab 2 Mo–O bonds opened and 2 Mo–O bonds formed.", "structure_from": "r²SCAN+rVV10 in our DFT code relaxed it, after a search with a learned potential. It's the lowest structure found in which the adsorbate stays whole, and its reactions, which may lead lower, weren't searched for. In that functional it lies at -3.06 eV from the clean slab and the free adsorbate.", "series": ["Core levels after adsorption of light diatomic gases on Mo(110), with half a layer of O in threefold hollows (2×1), changing the molecule", "Core levels after adsorption of NO on metals with adsorbed O, changing the metal, with its usual cover of O", "Core levels after adsorption of NO on the metals, nitrides and oxides that meet in selective deposition, changing the surface"], "slab": "The slab was cut from the bulk crystal, with 4 atomic layers. The lowest 2 are held at the bulk's places. Here its cell has 64 Mo, 9 O and N in all, on 1.12 nm², which makes 0.89 of the added species per nm². The pattern of O is borrowed from W(110).", "definition": "A binding energy is the energy that takes one electron out of that atom's core shell, with the other electrons relaxed and the nuclei held, as in the main line of an X-ray photoelectron spectrum (XPS). It counts from the Fermi level. For a shift from a gas, the clean face's work function is added. A shift is this line less the other, so that a positive one is a higher binding energy. Its initial-state part is the change in the depth of the shell's Kohn–Sham level without a hole, and its final-state part is the rest, which is negative where the hole is better screened. Satellites, multiplets and vibrations are left out.", "method": "Plane-wave PAW DFT in VASP 6.6.1, in r²SCAN, RPBE and PBEsol, all on that one structure, with a cutoff of 450 eV, real-space projectors, Gaussian smearing of 0.15 eV, a Γ-centred 3×3 mesh, and the Coulomb kernel cut off across the vacuum. The PAW files are Mo_sv, O and N_GW. Each energy is the difference of two self-consistent total energies, with and without the hole (ΔSCF). The hole is spherical and has no spin, and the rest of the core is frozen. The runs have no spin. The electron goes to the Fermi level. Our own classical correction, for a charge and its mirror image with the calculated dipole, takes out the repulsion of the hole's periodic images. Charges are Bader's, from critic2, and count the hole's own. They're only a rough guide to a shift, since a hole makes its atom's basin swell, and the border between two atoms of one element moves easily. So a species' gain of Bader electrons overstates what the hole draws from the slab, most of all where its atom is bonded to the surface. A bond here is a distance within about 0.4 Å of the sum of two covalent radii.", "scale": "The calculation gives only differences, so each functional is made to match one measured line of each element, which no shift depends on: O 1s at 539.9 eV in H2O gas (as given by Ozaki et al., 2016); N 1s at 405.52 eV in NH3 gas (as given by Jana and Herbert, 2023); Mo 3d5/2 at 227.9 eV from the Fermi level in molybdenum (as given by the X-Ray Data Booklet).", "known_errors": "Our lab check was on faces of metals, clean and with atoms or small molecules. r²SCAN missed 19 measured shifts of the substrate's own top atoms by 0.07 eV on average, or 20% of their mean size (RPBE by 0.06 eV and PBEsol by 0.06 eV), and by 0.1 at most, and had the right sign in 15 of the 15 of 0.2 eV or more. It missed 34 binding energies by 0.20 eV on average, or 0.05% (RPBE by 0.26 eV and PBEsol by 0.27 eV), and by 0.7 at most. In a change of those from one species or surface to another it missed by 0.29 eV, or 23% of the changes' mean size. That met our own marks. On the molecules by which we chose the PAW files, r²SCAN's shifts differed on average from those of all-electron PySCF, whose whole core relaxes, by 0.03 eV for O (2%; 8 molecules; 0.05 eV in the final-state part alone), 0.04 eV for N (1%; 8 molecules; 0.02 eV in the final-state part alone) and 0.17 eV for Mo (3%; 4 molecules; 0.04 eV in the final-state part alone). In tests on Al, Cu or Ru, a line moved by 0.02 eV on average and 0.07 at most with the holes twice as far apart, at the same coverage (6 holes, in PBEsol); by 0.01 eV on average and 0.02 at most with a finer k-mesh (6 holes, in PBEsol); by 0.04 eV on average and 0.14 at most with a cutoff of 600 eV and exact projectors (6 holes, in r²SCAN). At the top of a tall species the holes' distance moved one by 0.11 eV. No thicker slab of a metal was tested. No shift of a surface species from a free molecule was checked against measurements, and such a one also has the error of the face's vacuum level. The lines are for this coverage, and include the field of the species in the other cells. In three PBEsol tests outside metals, a quarter of the coverage moved a line by 0.14 to 0.37 eV, or 14 to 27% of the species' change to the vacuum level. A line also depends on its structure: bonds 0.02 Å shorter moved one molecule's Hf 4f by 0.22 eV.", "substrate": {"about": "Its own lines are of a hole in a supercell of 64 atoms of the bulk crystal, at the slab's calculated lattice. The scales' crystals have lattices of their own, so even a pure metal's line can differ a little from the one that sets its scale.", "binding_energy_eV": {"Mo 3d5/2": {"r²SCAN": 227.9, "RPBE": 227.9, "PBEsol": 227.9}}, "clean_face's_work_function_eV": {"r²SCAN": 5.09, "RPBE": 4.9, "PBEsol": 5.16}, "work_function_with_the_species_in_r²SCAN_eV": 5.44}, "lines": [{"line": "O 1s", "atom": "O1", "which_is": "O in NO, bonded to N, and to Mo of the surface", "atoms_like_it_with_itself": 1, "bond_lengths_ang": {"N": [1.36], "surface Mo": [2.02]}, "height_over_the_clean_face's_outermost_heavy_atom_ang": 0.8, "binding_energy_eV": {"r²SCAN": 530.93, "RPBE": 530.99, "PBEsol": 531.15}, "shifts": [{"from": "free H2O's O bonded to 2 H", "eV": {"r²SCAN": -3.88, "RPBE": -4.01, "PBEsol": -3.59}, "initial-state_part_in_r²SCAN_eV": 1.96, "final-state_part_in_r²SCAN_eV": -5.84}], "in_r²SCAN": {"bader_charge_without_and_with_the_hole_e": [-0.6, -0.44], "species'_gain_of_bader_electrons_with_the_hole": 0.78, "correction_for_the_hole's_images_already_included_eV": 0.0}}, {"line": "N 1s", "atom": "N2", "which_is": "N in NO, bonded to O, and to 3 Mo of the surface", "atoms_like_it_with_itself": 1, "bond_lengths_ang": {"O": [1.36], "surface Mo": [2.0, 2.06, 2.14]}, "height_over_the_clean_face's_outermost_heavy_atom_ang": 0.1, "binding_energy_eV": {"r²SCAN": 398.2, "RPBE": 398.3, "PBEsol": 398.52}, "shifts": [{"from": "free NH3's N bonded to 3 H", "eV": {"r²SCAN": -2.22, "RPBE": -2.32, "PBEsol": -1.84}, "initial-state_part_in_r²SCAN_eV": 3.23, "final-state_part_in_r²SCAN_eV": -5.45}], "in_r²SCAN": {"bader_charge_without_and_with_the_hole_e": [-0.6, -0.69], "species'_gain_of_bader_electrons_with_the_hole": 0.91, "correction_for_the_hole's_images_already_included_eV": 0.0}}, {"line": "Mo 3d5/2", "atom": "Mo3", "which_is": "surface Mo bonded to 10 Mo, and to O and N of the species", "atoms_like_it_with_itself": 1, "bond_lengths_ang": {"Mo": "2.63 to 3.20", "species O": [2.02], "species N": [2.14]}, "height_over_the_clean_face's_outermost_heavy_atom_ang": -1.1, "binding_energy_eV": {"r²SCAN": 228.12, "RPBE": 228.07, "PBEsol": 228.06}, "shifts": [{"from": "the substrate's own line", "eV": {"r²SCAN": 0.22, "RPBE": 0.17, "PBEsol": 0.17}, "initial-state_part_in_r²SCAN_eV": 0.28, "final-state_part_in_r²SCAN_eV": -0.06}], "in_r²SCAN": {"bader_charge_without_and_with_the_hole_e": [0.49, 0.04], "correction_for_the_hole's_images_already_included_eV": 0.0}}, {"line": "Mo 3d5/2", "atom": "Mo4", "which_is": "surface Mo bonded to 2 O and 10 Mo, and to N of the species", "atoms_like_it_with_itself": 1, "bond_lengths_ang": {"O": [2.02, 2.04], "Mo": "2.64 to 3.24", "species N": [2.06]}, "height_over_the_clean_face's_outermost_heavy_atom_ang": -1.0, "binding_energy_eV": {"r²SCAN": 228.55, "RPBE": 228.47, "PBEsol": 228.46}, "shifts": [{"from": "the substrate's own line", "eV": {"r²SCAN": 0.65, "RPBE": 0.57, "PBEsol": 0.56}, "initial-state_part_in_r²SCAN_eV": 0.69, "final-state_part_in_r²SCAN_eV": -0.04}], "in_r²SCAN": {"bader_charge_without_and_with_the_hole_e": [0.98, 0.51], "correction_for_the_hole's_images_already_included_eV": 0.0}}, {"line": "Mo 3d5/2", "atom": "Mo5", "which_is": "surface Mo bonded to O and 10 Mo, and to N of the species", "atoms_like_it_with_itself": 1, "bond_lengths_ang": {"O": [2.03], "Mo": "2.64 to 3.18", "species N": [2.0]}, "height_over_the_clean_face's_outermost_heavy_atom_ang": -1.1, "binding_energy_eV": {"r²SCAN": 228.07, "RPBE": 228.03, "PBEsol": 228.02}, "shifts": [{"from": "the substrate's own line", "eV": {"r²SCAN": 0.17, "RPBE": 0.13, "PBEsol": 0.12}, "initial-state_part_in_r²SCAN_eV": 0.16, "final-state_part_in_r²SCAN_eV": 0.01}], "in_r²SCAN": {"bader_charge_without_and_with_the_hole_e": [0.67, 0.19], "correction_for_the_hole's_images_already_included_eV": 0.0}}], "agreement_of_the_functionals": {"shifts_whose_sign_they_agree_on": 5, "shifts_whose_sign_they_disagree_on": 0, "their_mean_span": "0.22 eV, or 15% of the shifts' mean size"}, "clean_face's_top_atoms'_binding_energies_in_r²SCAN_eV": ["O bonded to 3 Mo, 0.0 Å deep: 530.12", "Mo bonded to 2 O and 10 Mo, 1.1 Å deep: 228.29", "Mo bonded to O and 10 Mo, 1.2 Å deep: 228.05", "Mo bonded to 14 Mo, 3.4 Å deep: 228.01"], "structure": {"about": "In Å, with z along the outward normal. The atoms with lines are numbered, and the rest of the species and the slab's nearest atoms follow.", "cell_ang": [[10.891, 0.0, 0.0], [-3.63, 10.268, 0.0], [0.0, 0.0, 19.0]], "atoms": ["O1 0.00 0.00 0.00", "N2 1.06 0.49 -0.70", "Mo3 -0.41 -0.46 -1.92", "Mo4 2.44 -0.55 -1.82", "Mo5 1.39 2.03 -1.93", "O 3.83 0.44 -0.74", "O 0.00 3.00 -0.80", "O 1.87 -2.21 -0.78", "Mo -3.04 -0.58 -1.94", "Mo 5.08 -0.53 -1.95", "Mo 4.03 2.12 -1.92", "Mo 0.57 0.75 -4.13", "Mo 0.57 4.59 -1.91", "Mo 0.46 -3.01 -1.99", "Mo 3.30 -3.12 -1.91", "Mo -1.38 2.11 -1.99", "Mo -1.25 -1.82 -4.20", "Mo 2.37 3.33 -4.19", "Mo 3.28 0.76 -4.15", "Mo 1.46 -1.81 -4.13", "Mo -0.34 3.32 -4.13", "Mo -2.16 0.75 -4.18", "Mo 3.19 4.62 -1.96", "Mo 4.18 -1.81 -4.17", "Mo -2.12 -3.16 -1.92"]}, "run_times": ["the ground state of a slab in VASP, in PBEsol and then RPBE and then r²SCAN (74 atoms): 1,369 s on 16 vCPUs (AMD EPYC).", "a core hole of a slab in VASP, in PBEsol and then RPBE and then r²SCAN, 5 runs (74 atoms): 1,564 to 4,432 s each on 16 vCPUs (AMD EPYC)."]}